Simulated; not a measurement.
{"formula": "YFe2GeP", "space_group": "I4mm", "property": "relaxed structure and formation energy", "method": {"name": "r²SCAN", "program": "dft", "known_error": "On magnetic metals in our tests, it missed measured formation enthalpies by 0.08 eV per atom and volumes by 2% on average. Its competing phases and elements may have used any of our builds. Put on one zero, their energies agreed within 0.13 meV per atom in nine of ten, but about one magnetic run in fifty ended in another state."}, "notes": ["A learned potential took the relaxation's first steps, and DFT finished it. No distortion of lower symmetry was looked for, except any that an order of spins or orbitals brings, so the crystal may be unstable against one.", "The hull is built from a list of measured and predicted phases of these elements, in the same method. Most of those were relaxed by a learned potential and then loosely by DFT, which in a few left the potential's cell as it was.", "In our tests the cohesive energies of 22 transition metals missed by 0.4 eV per atom on average, and a compound carries its elements' errors in proportion.", "The states at the Fermi level are averaged over about 0.1 eV.", "Our list of phases has no other structure of this formula, so none was compared.", "r²SCAN puts the magnetic metals Cr, Fe and Co too low in energy beside many of their compounds, so one that has been made can seem unstable, most of all where that element is among its competing phases. In our tests, the formation energies of CoSb, Co₂P, Zr₂Co, HfCo₂, FeGe, FeSi and Cr₃Si lay about 0.1 to 0.2 eV per atom above measured ones, but those of Pt's alloys with Cr or Fe (CrPt₃, FePt, FePt₃ and Fe₃Pt) lay about as far below.", "r²SCAN can give a metal moments that are too large, or that the real one lacks, and can choose the wrong order."], "values": {"formation_energy_eV_per_atom": -0.652, "energy_above_hull_meV_per_atom": 137, "cohesive_energy_eV_per_atom": 4.8, "band_gap_eV": 0.0, "states_at_fermi_level_per_eV_per_atom": 0.45, "unenhanced_sommerfeld_coefficient_mJ_per_K2_per_mol_of_atoms": 1.06, "density_g_per_cm3": 6.47, "volume_Å3_per_atom": 15.62, "magnetic_order": "ferromagnetic", "kind_of_order_is_decided_in_this_method": true, "net_moment_μB_per_formula_unit": 4.97, "dimensions_of_bonding": 3, "is_polar": true, "nearest_neighbours_Å": {"Fe–P": 2.34, "Fe–Ge": 2.43, "Y–P": 2.98}, "neighbours": {"Y": "4 P at 2.98 Å, 4 Ge at 3.01 Å and 8 Fe (4 at 3.16 and 4 at 3.34 Å)", "Fe": "2 P at 2.34 Å, 2 Ge at 2.43 Å, 4 Fe at 2.73 Å and 4 Y (2 at 3.16 and 2 at 3.34 Å)", "Ge": "4 Fe at 2.43 Å, 1 P at 2.45 Å and 4 Y at 3.01 Å", "P": "4 Fe at 2.34 Å, 1 Ge at 2.45 Å and 4 Y at 2.98 Å"}, "shortest_distances_of_other_pairs_Å": {"Y–Y": 3.86, "Ge–Ge": 3.86}, "lowest_mixture_of_other_formulas": [{"formula": "Fe3Ge", "space_group": "Pm-3m", "share_of_atoms": 0.533, "formation_energy_eV_per_atom": -0.075, "structure_is_from": "the Materials Project"}, {"formula": "YP", "space_group": "Fm-3m", "share_of_atoms": 0.4, "formation_energy_eV_per_atom": -1.872, "structure_is_from": "the Materials Project"}, {"formula": "Ge", "share_of_atoms": 0.067}], "energy_above_that_mixture_meV_per_atom": 137}, "structure": {"cell": {"a": 3.864, "c": 10.463}, "sites": [["Y", "2a", 0, 0, 0], ["Fe", "4b", 0, 0.5, 0.2395], ["Ge", "2a", 0, 0, 0.3799], ["P", "2a", 0, 0, 0.6137]], "relaxed_in": "r²SCAN", "before_relaxation": {"source": "a calculated one from the Open Quantum Materials Database", "space_group": "I4mm", "cell": {"a": 3.933, "c": 9.697}, "sites": [["Y", "2a", 0, 0, 0], ["Fe", "4b", 0, 0.5, 0.2399], ["Ge", "2a", 0, 0, 0.3711], ["P", "2a", 0, 0, 0.6376]]}}, "notes_on_the_results": {"notes": ["Through its 4 P, Y shares edges with 4 Y, and corners with 4 Y (Y–P–Y 133°). That count leaves out Fe and Ge.", "The formation energy is relative to hcp Y (ferromagnetic in r²SCAN, unlike the real metal; the moments lower that metal by about 40 meV per Y atom), ferromagnetic bcc Fe, diamond Ge and black P (measured enthalpies usually start from red P or else from white P, which lies higher)."]}, "run_times": {"relaxation_and_ground_state": ["The learned potential PET-OMat, first guess at the structure, which DFT may not use (5 atoms): 13 s on 4 vCPUs (Intel Xeon).", "r²SCAN single point, 18 runs: from 7 s (5 atoms, 400 k-points, light settings) to 29 s (10 atoms, 256 k-points, spin-polarised, light settings) on 4 vCPUs (AMD EPYC), summing to 4.6 min.", "r²SCAN single point, 4 runs (spin-polarised): from 22 s to 32 s (both of those: 20 atoms, 128 k-points, light settings) on 16 vCPUs (AMD EPYC), summing to 1.8 min.", "r²SCAN relaxation, 5 runs (5 atoms, 512 k-points): from 10 s (2 steps) to 26 s (spin-polarised, 9 steps) on 4 vCPUs (AMD EPYC), summing to 89 s.", "r²SCAN relaxation, 2 runs (10 atoms, spin-polarised): 22 s (300 k-points, 6 steps) and 28 s (256 k-points, 7 steps) on 16 vCPUs (AMD EPYC).", "r²SCAN single point with band energies (5 atoms, 1,125 k-points, bands at 284 k-points, spin-polarised): 9 s on 16 vCPUs (AMD EPYC).", "Together these used 69 vCPU-minutes."]}}